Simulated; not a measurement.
{"formula": "Ag14ZnGe", "space_group": "Amm2", "property": "orbital make-up of the electronic states", "method": {"name": "r²SCAN, with Löwdin's projections of the states", "program": "our DFT code", "known_error": "In our tests on 61 crystals, our DFT code and VASP agreed within 0.05 eV on a centre and 1 point on a share nine times in ten, but another choice of orbitals often changes a share by 10 to 60% of itself, and typically moves a centre by 0.1 eV, or by 0.3 for an early metal's d and 0.7 for a metal's p."}, "notes": ["Our DFT code projects the states on free atoms' orbitals, made orthogonal by Löwdin's method, and our own script averages over energy, so counts and shares are approximate.", "A shell's centre is the mean energy of the middle 80% of its filled states, over all its element's atoms, and its marks are the means around their 10% and 90% points. Its count includes its share of the bonds, so a formally empty shell has one too.", "In our tests against measurement (in arXiv:1505.05245 and arXiv:2007.11150), r²SCAN put the d states of Zn and Cd 1.6 to 3.2 eV too high.", "Energies are from the Fermi level, and states are counted down to −12 eV, or −17 for Zn 3d, Ge 4s and Ge 4p. A shell may have gaps between its marks, so its centre is a mean and needn't be a level. Weight in a distant band can pull a mark far out, and the centre too.", "Densities of states are of both spins, and are converged to about 5%, except beside narrow peaks and in dips. Those at the Fermi level are averaged over about 0.1 eV, so beside a steep edge they take in its tail."], "caution": "Some of these results are doubtful; see the notes after them.", "structure": {"cell": {"a": 9.414, "b": 5.807, "c": 10.024}, "sites": [["Ag", "2a", 0, 0, 0], ["Ag", "2a", 0, 0, 0.5001], ["Ag", "4c", 0.2486, 0, 0.1682], ["Ag", "4c", 0.2514, 0, 0.6693], ["Ag", "4d", 0, 0.2494, 0.7512], ["Ag", "4e", 0.5, 0.2495, 0.0867], ["Ag", "8f", 0.2541, 0.248, 0.9174], ["Zn", "2b", 0.5, 0, 0.8337], ["Ge", "2b", 0.5, 0, 0.3355]], "relaxed_in": "r²SCAN", "starting_structure": "a calculated one from the Alexandria database"}, "values": {"filled_shells": {"Ag 4d": {"electrons_per_atom": 9.9, "centre_eV": -4.81, "lower_mark_eV": -6.2, "upper_mark_eV": -3.5}, "Zn 3d": {"electrons_per_atom": 10.0, "centre_eV": -7.67, "lower_mark_eV": -7.7, "upper_mark_eV": -7.1}, "Ge 4s": {"electrons_per_atom": 1.8, "centre_eV": -8.3, "lower_mark_eV": -10.2, "upper_mark_eV": -2.0}, "Ge 4p": {"electrons_per_atom": 3.3, "centre_eV": -3.4, "lower_mark_eV": -6.7, "upper_mark_eV": -0.5}}, "states_at_the_fermi_level_per_eV_per_atom": 0.3, "mean_states_per_eV_per_atom_in_ranges_from_the_fermi_level": {"−1.5 to 0 eV": 0.27, "−0.3 to 0 eV": 0.32, "0 to 0.3 eV": 0.24, "0 to 1.5 eV": 0.26}, "shares_at_the_fermi_level_percent": {"Ag 4d": 13, "Ge 4p": 13, "Ge 4s": 2, "the rest": 72}, "states_at_the_fermi_level_per_eV_per_atom_of_its_element": {"Ag 4d": 0.045, "Zn 3d": 0.007, "Ge 4s": 0.09, "Ge 4p": 0.62}}, "ground_state": {"method": "r²SCAN", "program": "our DFT code", "energy_above_hull_meV_per_atom": 42, "magnetic_order": "none"}, "notes_on_the_results": {"notes": ["Within 1.5 eV of the Fermi level the density of states, per eV and atom and averaged over about 0.1 eV, is highest (0.32) at −0.10 eV. Within 1.5 eV of the Fermi level it is lowest (0.22) at −1.00 eV.", "The rest of the states lies in shells that aren't named, such as most elements' outer s, or in no orbital, as between the atoms. At the Fermi level it is so large that the named shells are a poor description. Most metals' empty p shells aren't projected on, so their neighbours' counts and shares take in part of that weight."]}, "run_times": {"this_property": ["Our DFT code, r²SCAN single point with density of states (16 atoms, 196 k-points, 1,183-point k-mesh for the density of states): 3.0 min on 16 vCPUs (Intel Xeon)."]}}